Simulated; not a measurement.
{"formula": "BiCu3O6", "space_group": "Cmmm", "property": "magnetic moments under pressure", "method": {"name": "r²SCAN, from cells of slightly less and more volume with the shape and atoms relaxed, at 0 K", "program": "dft", "known_error": "In our tests of r²SCAN on three strongly magnetic metals, the net moment's fall with pressure was within 12% of the measured one in two of them, but three times too small in YFe₂, and in 29 crystals whose d ln m/d ln V was 1 or more, another meta-GGA found no magnetic order in half, and typically differed by a factor of two in the rest."}, "notes": ["The values leave out spin–orbit coupling.", "The remaining notes are on the crystal's structure and ground state.", "r²SCAN binds monovalent Cu in oxides too weakly against divalent Cu and the metal, by about 0.1 eV for each Cu atom in our test against measurement. So it makes Cu₂O unstable against CuO and Cu, though the real one is stable.", "Without a U, r²SCAN can turn an insulating oxide or halide with moments into a metal.", "r²SCAN can give a metal moments that are too large, or that the real one lacks, and can choose the wrong order."], "structure": {"cell": {"a": 6.851, "b": 9.856, "c": 3.314}, "sites": [["Bi", "2a", 0, 0, 0], ["Cu", "2b", 0.5, 0, 0], ["Cu", "4f", 0.25, 0.25, 0.5], ["O", "4j", 0, 0.161, 0.5], ["O", "8p", 0.193, 0.3728, 0]], "relaxed_in": "r²SCAN", "starting_structure": "a calculated one from the Alexandria database"}, "values": {"log_moment_slope_with_log_volume": 0.12, "hydrostatic_bulk_modulus_GPa": 157}, "ground_state": {"method": "r²SCAN", "program": "dft", "energy_above_hull_meV_per_atom": 95, "magnetic_order": "ferromagnetic"}, "notes_on_the_results": {"notes": ["With 2% less and more volume (steps of 0.02 in ln V), and the shape and atoms relaxed, in the same magnetic order, the pressure changes by +3.29 and −3.00 GPa, which is a bulk modulus of 157 GPa. Each 1% of volume changes a by 0.16%, b by 0.23% and c by 0.60%.", "The integral of the spin density's size, which is 0.43 μB per atom, changes by −0.23% when squeezed and by +0.25% when stretched, so d ln m/d ln V is 0.12. The net moment doesn't change."]}, "run_times": {"this_property": ["r²SCAN relaxation in a fixed cell, 6 runs (10 atoms, 768 k-points, spin-polarised): from 19 s (1 step) to 30 s (4 steps) on 16 vCPUs (AMD EPYC), summing to 2.4 min."]}}